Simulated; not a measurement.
{"formula": "LiTlGe2Cl6", "space_group": "C2/c", "property": "Bader charges", "method": {"name": "r²SCAN+rVV10, with Bader's analysis of the density", "program": "our DFT code", "known_error": "In our tests on over 100 crystals, our DFT code's and VASP's mean charges of an element differed by 0.01 e in the median, and by about 0.3 e at most, in perchlorates, where our DFT code's match a calculation with all the electrons."}, "notes": ["A Bader charge is not an oxidation state: in a salt it's usually smaller, and in an alloy it also counts how the atoms share the space.", "Our own script averages the atoms' charges, and gives any maximum of the density on a bond between two like atoms of a non-metal or metalloid to those atoms.", "The values leave out spin–orbit coupling.", "The remaining notes are on the crystal's structure and ground state.", "Without spin–orbit coupling, the gap in r²SCAN+rVV10 of a halide of Tl or Pb is typically about 10% too narrow.", "With spin–orbit coupling a gap in r²SCAN+rVV10 is usually too narrow, so it needn't be nearer the real one than the gap without."], "structure": {"cell": {"a": 14.178, "b": 9.405, "c": 10.484, "beta": 128.53}, "sites": [["Li", "4e", 0, 0.2438, 0.25], ["Tl", "4e", 0, 0.8099, 0.25], ["Ge", "8f", 0.1996, 0.4639, 0.1365], ["Cl", "8f", 0.0873, 0.3249, 0.5244], ["Cl", "8f", 0.1124, 0.0814, 0.2049], ["Cl", "8f", 0.2039, 0.4308, 0.918]], "relaxed_in": "r²SCAN+rVV10", "starting_structure": "a calculated one from the Alexandria database"}, "values": {"mean_charges_e": {"Li": 0.92, "Tl": 0.78, "Ge": 1.15, "Cl": -0.67}, "mean_basin_volumes_Å3": {"Li": 4.2, "Tl": 31.6, "Ge": 21.2, "Cl": 32.2}}, "ground_state": {"method": "r²SCAN+rVV10", "program": "our DFT code", "energy_above_hull_meV_per_atom": 59, "magnetic_order": "none"}, "run_times": {"this_property": ["Our DFT code, r²SCAN+rVV10 single point with Bader charges (20 atoms, 72 k-points): 38 s on 16 vCPUs (Intel Xeon)."]}}